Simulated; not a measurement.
{"formula": "BN", "space_group": "F-43m", "property": "core-level binding energy in X-ray photoemission", "of": {"line": "N 1s"}, "method": {"name": "HSE06 without the valence electrons' spin–orbit coupling, with a core electron taken out of one atom in a supercell of 128 atoms, and the valence electrons relaxed (ΔSCF)", "program": "dft", "known_error": "In our tests without moments, this calculation in HSE06 missed 25 measured lines of B to Ti by 0.45 eV on average, mostly on the low side."}, "notes": ["The hole leaves the supercell charged. The DFT code adds 0.51 eV for its periodic images, with the electrons' permittivity of 4.5 that it gives in r²SCAN.", "Counted from the valence band's top, an energy tells as much of that top as of the atom's charge, and a spectrum that is counted from the Fermi level would lie higher.", "The energies are the calculation's own, with no measured line to set their scale. In the supercell, the DFT code's search for a lower state of the electrons was off. Satellites, vibrations and surfaces are left out.", "The remaining notes are on the crystal's structure and ground state.", "The measured crystal that matches it was made under high pressure, and may be only metastable at normal pressure.", "A real form can lie above another if it is made at high pressure or temperature. DFT can also misrank two forms, as r²SCAN puts rutile above anatase, and hcp Co above bcc.", "The gap in r²SCAN is typically 20 to 30% too narrow, by our tests."], "values": {"binding_energy_from_the_valence_band_top_eV": 395.93, "counted_from": "the valence band's top"}, "structure": {"cell": {"a": 3.61}, "sites": [["B", "4a", 0, 0, 0], ["N", "4c", 0.25, 0.25, 0.25]], "relaxed_in": "r²SCAN", "starting_structure": "a measured one from the Crystallography Open Database"}, "ground_state": {"method": "r²SCAN", "program": "dft", "energy_above_hull_meV_per_atom": 59, "magnetic_order": "none"}, "notes_on_the_results": {"notes": ["The same calculation in plain r²SCAN gives 396.96 eV. Part of that difference is the core's own, and alike in all of the element's crystals.", "The remaining notes are on the crystal's structure and ground state.", "The crystal lies 59 meV per atom above another structure of this formula, a measured one (COD 9008997) in space group P6_3/mmc, whose strongest bonds, judged by their lengths, form layers."]}, "run_times": {"this_property": ["HSE06 single point (2 atoms, 8×8×8 k-mesh): 5 s on 16 vCPUs (AMD EPYC).", "r²SCAN DFPT permittivity and Born charges with their ground state (2 atoms, 9×9×9 k-mesh, 9×9×9 k-mesh for the density and further k-points of its own for the field's response): 4 s on 4 vCPUs (AMD EPYC).", "pydefect, image-charge correction: 1 s on 4 vCPUs (AMD EPYC).", "HSE06 ΔSCF core-level binding energy from a ground state and a spin-polarised core-hole run (128 atoms, 2×2×2 k-mesh): 9.4 min on 16 vCPUs (AMD EPYC).", "r²SCAN single point (2 atoms, 8×8×8 k-mesh): 3 s on 4 vCPUs (AMD EPYC).", "r²SCAN ΔSCF core-level binding energy from a ground state and a spin-polarised core-hole run (128 atoms, 2×2×2 k-mesh): 31 s on 16 vCPUs (AMD EPYC).", "Together these used 2.7 vCPU-hours."]}}